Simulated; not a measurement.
{"formula": "Ac2OsO6", "space_group": "P2_1/c", "property": "Mössbauer parameters", "of": {"nucleus": "189Os"}, "method": {"name": "r²SCAN", "program": "dft", "known_error": "These runs use the DFT code's usual PAW data, as the ground state did."}, "notes": ["The parameters are for atoms at rest. Velocities are for the γ ray of 36.2 keV. The coupling is eQVzz, for the ground level's tabulated quadrupole moment Q of +860 mb (Stone, IAEA, INDC(NDS)-0833, 2021).", "The hyperfine field rests on the calculated magnetic order, leaves out its orbital and dipolar parts, which can be as large, and isn't given as a value. It has hardly been tested at this nucleus, and may be several times off.", "The isomer shift is against a source of ¹⁸⁹Ir, from the density at the nucleus by a straight line that is fitted to the measured shifts of 5 sites. So few sites, none of them in an alloy, make the known error itself unsure, and three of them are complex ions, which we calculated in salts of our own choice. We haven't compared this nucleus's calculated couplings with measured ones.", "Spin–orbit coupling is left out, which can move the gradients at and beside Os. In our tests it moved some heavy elements' by next to nothing, and Bi's in Bi₂Se₃ by over half.", "The gradients are those of the magnetic state, whose order, uneven filling of the orbitals or slight distortion can give a site a gradient or an asymmetry that the structure's symmetry forbids.", "The gradient at Os depends on how its open d shell is filled, which spin–orbit coupling, left out here, can change. In our tests on four salts of Fe with nearly degenerate d orbitals, the splittings were mostly 1.6 to 3 times too large.", "Where the asymmetry is near 1, the signs and Vzz's axis say little.", "The remaining notes are on the crystal's structure and ground state.", "The magnetic orders were compared without spin–orbit coupling, which is strong on Os, and can change which is lowest.", "r²SCAN can choose the wrong magnetic order, or give one to a crystal that really has none."], "caution": "The crystal's structure or ground state is in some doubt; see the notes after the results.", "structure": {"cell": {"a": 5.666, "b": 6.532, "c": 9.118, "beta": 122}, "sites": [["Ac", "4e", 0.2865, 0.0909, 0.7469], ["Os", "2a", 0, 0, 0], ["O", "4e", 0.1165, 0.0449, 0.234], ["O", "4e", 0.1886, 0.7416, 0.0603], ["O", "4e", 0.3385, 0.1452, 0.0457]], "relaxed_in": "r²SCAN", "starting_structure": "a calculated one from the Alexandria database"}, "values": {"sites": {"Os": {"isomer_shift_mm_per_s": -1.02, "quadrupole_coupling_mm_per_s": -10.35, "Vzz_1e21_V_per_m2": -14.5, "asymmetry": 0.89, "Vzz_axis": "towards a neighbouring O", "contact_hyperfine_field_T": null}}}, "ground_state": {"method": "r²SCAN", "program": "dft", "energy_above_hull_meV_per_atom": 6, "magnetic_order": "antiferromagnetic"}, "notes_on_the_results": {"notes": ["At Os the calculation gives a contact hyperfine field of size 65.5 T.", "By Löwdin's projections in the DFT code, Os's d orbitals hold 5.61 electrons, and dxy + dx²−y² − (dxz + dyz)/2 − dz² is −0.39, with z along the axis of Vzz. These counts move charge from anions to cations, so they compare only between sites with like neighbours, and to about 0.03 electron. A positive imbalance makes Vzz more positive, but uneven p orbitals, which aren't counted, often outweigh it.", "The remaining notes are on the crystal's structure and ground state.", "Without a U, the gap in r²SCAN of a compound with moments on an open d shell can be several times too narrow."]}, "run_times": {"this_property": ["r²SCAN single point with electric field gradients (18 atoms, 126 k-points, spin-polarised): 2.7 min on 4 vCPUs (Intel Xeon).", "r²SCAN single point (18 atoms, 126 k-points, spin-polarised): 50 s on 16 vCPUs (AMD EPYC).", "Together these used 24 vCPU-minutes."]}}